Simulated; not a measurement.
{"formula": "Ca2VN3", "space_group": "C2/c", "property": "elastic stiffness", "method": {"name": "r²SCAN, from the stresses under strains of about 1% with the atoms relaxed, at 0 K", "program": "dft", "known_error": "In our tests of r²SCAN on semiconductors and insulators without moments, the bulk modulus was typically 6% from the measured one (167 crystals), and the shear modulus 4%, mostly too high (57)."}, "notes": ["The constants are the independent ones, in Voigt's notation, with x along a and y in the plane of a and b.", "The first three moduli are a polycrystal's, as Hill's means of Reuss's and Voigt's bounds, and they give the sound speeds and the Debye temperature. The hydrostatic bulk modulus is a single crystal's, in the limit of zero pressure. The minimum conductivity is Cahill's estimate of what vibrations alone would carry in the same solid fully disordered, at high temperature, and isn't the crystal's.", "An elastically stable crystal can still have unstable vibrations.", "The remaining notes are on the crystal's structure and ground state.", "The gap in r²SCAN is typically 20 to 30% too narrow, by our tests."], "structure": {"cell": {"a": 5.579, "b": 10.386, "c": 11.581, "beta": 92.18}, "sites": [["Ca", "8f", 0.2287, 0.1127, 0.4229], ["Ca", "8f", 0.2409, 0.2029, 0.8526], ["V", "8f", 0.2338, 0.4999, 0.8378], ["N", "4e", 0, 0.0061, 0.25], ["N", "4e", 0, 0.5879, 0.25], ["N", "8f", 0.1777, 0.3371, 0.371], ["N", "8f", 0.2163, 0.0924, 0.0381]], "relaxed_in": "r²SCAN", "starting_structure": "a measured one from the Crystallography Open Database"}, "values": {"bulk_modulus_GPa": 103, "shear_modulus_GPa": 55.2, "young_modulus_GPa": 141, "poisson_ratio": 0.27, "elastically_stable": true, "elastic_constants_GPa": {"C11": 161, "C12": 53.3, "C13": 62.3, "C22": 214, "C23": 62.4, "C33": 214, "C44": 60.1, "C55": 56.5, "C66": 36.1, "C15": -10.2, "C25": -18.2, "C35": 4.2, "C46": -9.3}, "density_g_per_cm3": 3.43, "hydrostatic_bulk_modulus_GPa": 101, "bulk_modulus_bounds_GPa": [101, 105], "shear_modulus_bounds_GPa": [52.6, 57.9], "universal_anisotropy_index": 0.54, "bulk_over_shear_modulus": 1.87, "young_moduli_along_x_y_z_GPa": [135, 182, 178], "linear_compressibilities_along_x_y_z_per_TPa": [4.36, 2.99, 2.51], "longitudinal_sound_speed_km_per_s": 7.18, "transverse_sound_speed_km_per_s": 4.01, "mean_sound_speed_km_per_s": 4.47, "debye_temperature_K": 552, "minimum_lattice_thermal_conductivity_W_per_m_K": 1.5}, "ground_state": {"method": "r²SCAN", "program": "dft", "energy_above_hull_meV_per_atom": 0, "magnetic_order": "none"}, "run_times": {"this_property": ["r²SCAN relaxation in a fixed cell for the elastic constants, 9 runs (24 atoms, 75 k-points): from 12 s (2 steps) to 34 s (5 steps) on 16 vCPUs (AMD EPYC), summing to 3.4 min."]}}